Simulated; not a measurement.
{"formula": "BaSrPd", "space_group": "C2/m", "property": "Bader charges", "method": {"name": "r²SCAN+rVV10, with Bader's analysis of the density", "program": "our DFT code", "known_error": "In our tests on over 100 crystals, our DFT code's and VASP's mean charges of an element differed by 0.01 e in the median, and by about 0.3 e at most, in perchlorates, where our DFT code's match a calculation with all the electrons."}, "notes": ["A Bader charge is not an oxidation state: in a salt it's usually smaller, and in an alloy it also counts how the atoms share the space.", "Our own script averages the atoms' charges, and gives any maximum of the density on a bond between two like atoms of a non-metal or metalloid to those atoms.", "Electrons between the atoms, as in an electride, count as an atom's unless the density has a maximum there."], "structure": {"cell": {"a": 16.576, "b": 4.446, "c": 7.737, "beta": 118.17}, "sites": [["Ba", "4i", 0.1296, 0, 0.2979], ["Sr", "4i", 0.3614, 0, 0.1968], ["Pd", "4i", 0.2507, 0, 0.7509]], "relaxed_in": "r²SCAN+rVV10", "starting_structure": "a calculated one from the Alexandria database"}, "values": {"mean_charges_e": {"Ba": 0.9, "Sr": 0.84, "Pd": -1.74}, "mean_basin_volumes_Å3": {"Ba": 41.2, "Sr": 39.8, "Pd": 44.6}}, "ground_state": {"method": "r²SCAN+rVV10", "program": "our DFT code", "energy_above_hull_meV_per_atom": 36, "magnetic_order": "none"}, "run_times": {"this_property": ["Our DFT code, r²SCAN+rVV10 single point with Bader charges (6 atoms, 384 k-points): 9 s on 16 vCPUs (AMD EPYC)."]}}